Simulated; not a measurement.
{"formula": "Ni2ZrSnO6", "space_group": "R3", "property": "phonon spectrum", "method": {"name": "harmonic phonons by finite displacements in r²SCAN+U", "program": "The DFT code for the forces and phonopy 4.13 for the dynamical matrices, with our own scripts for the force constants, their interpolation and the sums", "known_error": "In our tests of r²SCAN on magnetic insulators, mostly with a U, the highest optical frequency at Γ, without any longitudinal shift, was typically 1% from the measured one and at worst 35% (17 crystals), and the entropy, which lacks the spins' part, up to 22% too low (4). Those tests had phonopy's usual interpolation, and not this one, which hasn't been tested against measurement. It's least sure for the softest sound waves, which it can make too stiff or too soft, and so for the displacements, above all in layers, chains or molecules."}, "notes": ["The force constants are from frozen waves at 4 distinct wavevectors, on a superlattice that is at least 10 Å across.", "The LO–TO splitting is from Born charges and ε∞ found by perturbation theory with PBEsol+U, on the crystal as relaxed in PBEsol+U, with a U of 6.2 eV on Ni, so the longitudinal modes and the highest frequency are less sure than the rest.", "The optical frequencies at Γ are without the shift of the longitudinal modes.", "The sums over the modes are given whether or not the crystal survives to each temperature, and leave out anharmonicity, thermal expansion and the spins' part.", "The forces are those of its calculated ferrimagnetic order at 0 K.", "An instability between the calculated wavevectors could be missed, as could a weak one to a uniform strain.", "The Debye temperature is that of a Debye spectrum with the same mean frequency, and can lie far from the usual one, which rests on the sound waves.", "Wavevectors q are in the reciprocal axes of the conventional cell.", "The values leave out spin–orbit coupling.", "The remaining notes are on the crystal's structure and ground state.", "In our tests on oxides of divalent Mn or Ni, the gap in r²SCAN with a U was mostly too narrow, by up to 1.8 eV.", "r²SCAN+U can choose the wrong magnetic order, or give one to a crystal that really has none."], "values": {"has_imaginary_modes": false, "highest_frequency_cm-1": 716, "optical_frequencies_at_gamma_cm-1": [168, 197, 197, 201, 215, 215, 266, 266, 288, 289, 289, 308, 322, 322, 391, 391, 396, 440, 440, 444, 527, 537, 537, 558, 606, 606, 714], "highest_longitudinal_frequency_at_gamma_cm-1": 716, "frequencies_at_zone_boundary_cm-1": {"q = (0, 1/2, 1)": [104, 116, 130, 143, 162, 184, 191, 196, 223, 227, 275, 278, 299, 323, 326, 335, 346, 379, 389, 424, 436, 459, 481, 493, 555, 563, 587, 604, 684, 698], "q = (0, 0, 3/2)": [121, 121, 134, 134, 156, 170, 213, 234, 243, 243, 255, 255, 309, 309, 325, 325, 360, 396, 404, 404, 420, 420, 511, 520, 533, 533, 607, 607, 693, 714], "q = (1/2, 0, 1/2)": [123, 124, 129, 131, 163, 166, 224, 235, 238, 245, 251, 261, 287, 293, 319, 326, 372, 379, 390, 403, 441, 454, 465, 483, 530, 575, 589, 620, 690, 711]}, "dispersion_cm-1": {"(ζ, 0, 0)": {"ζ = 0": [0, 0, 0, 168, 197, 201, 204, 215, 218, 266, 267, 288, 289, 293, 308, 322, 335, 391, 396, 421, 440, 444, 498, 527, 537, 558, 576, 606, 692, 714], "ζ = 3/4*": [95, 102, 143, 158, 164, 173, 196, 213, 233, 252, 260, 273, 303, 307, 321, 335, 359, 372, 397, 417, 434, 443, 487, 502, 540, 559, 584, 612, 691, 707], "ζ = 3/2": [104, 116, 130, 143, 162, 184, 191, 196, 223, 227, 275, 278, 299, 323, 326, 335, 346, 379, 389, 424, 436, 459, 481, 493, 555, 563, 587, 604, 684, 698]}, "(ζ, ζ, 0)": {"ζ = 0": [0, 0, 0, 168, 197, 201, 204, 215, 218, 266, 267, 288, 289, 293, 308, 322, 335, 391, 396, 421, 440, 444, 498, 527, 537, 558, 576, 606, 692, 714], "ζ = 1/3*": [116, 123, 131, 141, 154, 166, 191, 208, 244, 252, 263, 266, 295, 303, 322, 339, 363, 379, 396, 406, 444, 455, 461, 483, 545, 568, 599, 608, 687, 701], "ζ = 1/2": [104, 116, 130, 143, 162, 184, 191, 196, 223, 227, 275, 278, 299, 323, 326, 335, 346, 379, 389, 424, 436, 459, 481, 493, 555, 563, 587, 604, 684, 698]}, "(0, 0, ζ)": {"ζ = 0": [0, 0, 0, 168, 197, 197, 209, 215, 215, 266, 266, 289, 289, 298, 322, 322, 386, 391, 391, 401, 440, 440, 471, 528, 537, 537, 606, 606, 684, 716], "ζ = 3/4*": [66, 68, 110, 166, 173, 174, 201, 224, 233, 260, 269, 276, 294, 304, 319, 328, 371, 395, 395, 400, 431, 433, 489, 527, 530, 541, 599, 612, 688, 716], "ζ = 3/2": [121, 121, 134, 134, 156, 170, 213, 234, 243, 243, 255, 255, 309, 309, 325, 325, 360, 396, 404, 404, 420, 420, 511, 520, 533, 533, 607, 607, 693, 714]}}, "density_of_states": {"bin_width_cm-1": 40, "percent_of_modes": [0, 1, 5, 8, 8, 8, 9, 9, 7, 7, 6, 7, 4, 4, 6, 3, 0, 7]}, "mean_frequency_cm-1": 354, "mean_frequency_by_element_cm-1": {"Ni": 220, "Zr": 218, "Sn": 211, "O": 444}, "debye_temperature_of_the_mean_frequency_K": 678, "widest_gap_cm-1": 63, "branch_groups": [{"branches": 28, "range_cm-1": [0, 620], "kinetic_energy_percent": {"O": 57, "Ni": 21, "Sn": 11, "Zr": 11}}, {"branches": 2, "range_cm-1": [683, 716], "kinetic_energy_percent": {"O": 95}}], "zero_point_energy_meV_per_atom": 65.8, "vibrational_free_energy_meV_per_atom": {"50 K": 66, "100 K": 65, "200 K": 57, "298 K": 42, "600 K": -41, "1000 K": -206}, "vibrational_entropy_J_per_K_mol_atoms": {"50 K": 0.7, "100 K": 3.7, "200 K": 11.3, "298 K": 18.2, "600 K": 33.3, "1000 K": 45.5}, "isochoric_heat_capacity_J_per_K_mol_atoms": {"50 K": 2.0, "100 K": 7.1, "200 K": 15.2, "298 K": 19.3, "600 K": 23.2, "1000 K": 24.3}, "isochoric_specific_heat_at_298_K_J_per_g_K": 0.455, "mean_on_site_force_constant_N_per_m": {"Ni": 191, "Zr": 332, "Sn": 411, "O": 206}, "rms_displacement_along_one_axis_at_298_K_Å": {"Ni": 0.066, "Zr": 0.06, "Sn": 0.056, "O": 0.072}, "rms_displacement_along_one_axis_at_0_K_Å": {"Ni": 0.039, "Zr": 0.033, "Sn": 0.03, "O": 0.053}, "rms_displacement_by_axis_at_298_K_Å": {"Ni": {"c": 0.068, "perpendicular to c": 0.065}, "Zr": {"c": 0.059, "perpendicular to c": 0.06}, "Sn": {"c": 0.057, "perpendicular to c": 0.055}, "O": {"c": 0.074, "perpendicular to c": 0.07}}}, "structure": {"cell": {"a": 5.228, "c": 14.203}, "sites": [["Ni", "3a", 0, 0, 0], ["Ni", "3a", 0, 0, 0.4963], ["Zr", "3a", 0, 0, 0.2043], ["Sn", "3a", 0, 0, 0.7007], ["O", "9b", 0.0014, 0.6995, 0.6005], ["O", "9b", 0.0303, 0.3604, 0.7653]], "relaxed_in": "r²SCAN+U (U = 2.4 eV on Ni)", "starting_structure": "a calculated one from the Alexandria database"}, "ground_state": {"method": "r²SCAN+U", "program": "dft", "energy_above_hull_meV_per_atom": 51, "magnetic_order": "ferrimagnetic"}, "notes_on_the_results": {"notes": ["For the interpolation, each force constant, apart from the dipoles' part, which is summed by Ewald's method, is shared among its pair's periodic images, with weights that fall as the seventh power of their distance, and the shares are then adjusted to meet Born and Huang's conditions of rotational invariance and zero stress. That leaves the modes at the superlattice's own wavevectors as they were calculated.", "The zone's boundary is listed only where a wave doubles the cell. The softest mode there has 36% of its kinetic energy on Sn, 32% on Zr, 18% on Ni and 13% on O.", "The dispersion's lines are in the reciprocal axes of the conventional cell, and run from Γ up to the wave that doubles the primitive cell. A point with * is interpolated, which is least sure for the lowest branches, and can make a real mode imaginary, or an imaginary one real. At ζ = 0 the longitudinal modes have their shift for that direction.", "The remaining notes are on the crystal's structure and ground state.", "Its opposed Ni moments are equal, as in an antiferromagnet, and it counts as ferrimagnetic only because no symmetry relates their sites."]}, "run_times": {"this_property": ["r²SCAN+U single point, 21 runs (10 atoms, 128 k-points, spin-polarised): 29 to 52 s each on 4 vCPUs (Intel Xeon), summing to 14 min.", "r²SCAN+U single point, 72 runs (20 atoms, 64 k-points, spin-polarised): 14 to 47 s each on 16 vCPUs, summing to 32 min.", "PBEsol+U single point, 2 runs (10 atoms, spin-polarised): 10 s (98 k-points) and 23 s (7×7×7 k-mesh) on 4 vCPUs (Intel Xeon).", "PBEsol+U relaxation (10 atoms, 98 k-points, spin-polarised, 5 steps): 15 s on 4 vCPUs (Intel Xeon).", "PBEsol+U single point with band energies (10 atoms, 7×7×7 k-mesh, bands at 92 k-points, spin-polarised): 13 s on 16 vCPUs (Intel Xeon).", "PBEsol+U single point with band energies (10 atoms, 7×7×7 k-mesh, bands at 33 k-points, spin-polarised): 39 s on 4 vCPUs (Intel Xeon).", "PBEsol+U DFPT permittivity and Born charges with their ground state (10 atoms, 98 k-points, further k-points of its own for the field's response, spin-polarised): 19 s on 16 vCPUs (Intel Xeon).", "phonopy, phonon spectrum and thermal properties from given force constants (10 atoms): 6 s on 4 vCPUs (Intel Xeon).", "phonopy, phonon spectrum and thermal properties from given force constants (10 atoms): 42 s on 1 vCPU (Intel Xeon).", "phonopy, phonon density of states from given force constants (10 atoms): 19 s on 1 vCPU (Intel Xeon).", "phonopy, phonon dispersion from given force constants (10 atoms): 1 s on 1 vCPU (Intel Xeon).", "Together these used 9.6 vCPU-hours."]}}